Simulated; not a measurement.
{"formula": "C23H27BrO4", "space_group": "P1", "property": "electric field gradients and quadrupole couplings", "method": {"name": "r²SCAN+rVV10", "program": "dft", "known_error": "In our tests on 74 crystals, 83 quadrupole couplings of various elements lay typically 10% from the measured ones, and within 25% four times in five, though small ones can be far off."}, "notes": ["The gradients are for atoms at rest. Vzz is the tensor's principal value of largest size. A coupling is the size of eQVzz/h, for the isotope's tabulated quadrupole moment Q (Stone, IAEA, INDC(NDS)-0833, 2021). A site's number counts its element's sites in the structure's order.", "Our tests had no ²H. Where water or a CH₃, NH₃ or NH₄ group turns, a measured coupling is an average, and can be far smaller.", "The remaining notes are on the crystal's structure and ground state.", "In a crystal of molecules, the gap in r²SCAN+rVV10 was typically 35 to 45% narrower than by G₀W₀ in our tests."], "caution": "Some of these results are doubtful; see the notes after them.", "values": {"sites": {"C1": {"Vzz_1e21_V_per_m2": 0.43, "asymmetry": 0.56}, "C2": {"Vzz_1e21_V_per_m2": 2.4, "asymmetry": 0.76}, "C3": {"Vzz_1e21_V_per_m2": -3.73, "asymmetry": 0.94}, "C4": {"Vzz_1e21_V_per_m2": -0.44, "asymmetry": 0.71}, "C5": {"Vzz_1e21_V_per_m2": -0.7, "asymmetry": 0.64}, "C6": {"Vzz_1e21_V_per_m2": -0.48, "asymmetry": 0.62}, "C7": {"Vzz_1e21_V_per_m2": 0.52, "asymmetry": 0.92}, "C8": {"Vzz_1e21_V_per_m2": 1.68, "asymmetry": 0.91}, "C9": {"Vzz_1e21_V_per_m2": 0.86, "asymmetry": 0.7}, "C10": {"Vzz_1e21_V_per_m2": 0.8, "asymmetry": 0.98}, "C11": {"Vzz_1e21_V_per_m2": 0.76, "asymmetry": 0.69}, "C12": {"Vzz_1e21_V_per_m2": 2.55, "asymmetry": 0.25}, "C13": {"Vzz_1e21_V_per_m2": 3.53, "asymmetry": 0.11}, "C14": {"Vzz_1e21_V_per_m2": 0.5, "asymmetry": 0.72}, "C15": {"Vzz_1e21_V_per_m2": 0.32, "asymmetry": 0.48}, "C16": {"Vzz_1e21_V_per_m2": 4.86, "asymmetry": 0.29}, "C17": {"Vzz_1e21_V_per_m2": -3.61, "asymmetry": 0.47}, "C18": {"Vzz_1e21_V_per_m2": 2.09, "asymmetry": 0.7}, "C19": {"Vzz_1e21_V_per_m2": -3.34, "asymmetry": 0.9}, "C20": {"Vzz_1e21_V_per_m2": 2.44, "asymmetry": 0.27}, "C21": {"Vzz_1e21_V_per_m2": 3.43, "asymmetry": 0.08}, "C22": {"Vzz_1e21_V_per_m2": -0.51, "asymmetry": 0.65}, "C23": {"Vzz_1e21_V_per_m2": 4.91, "asymmetry": 0.13}, "H1": {"Vzz_1e21_V_per_m2": 2.74, "asymmetry": 0.03, "isotope": "2H", "quadrupole_coupling_size_MHz": 0.19, "highest_NQR_line_MHz": 0.144}, "H2": {"Vzz_1e21_V_per_m2": 2.82, "asymmetry": 0.02, "isotope": "2H", "quadrupole_coupling_size_MHz": 0.195, "highest_NQR_line_MHz": 0.147}, "H3": {"Vzz_1e21_V_per_m2": 2.87, "asymmetry": 0.07, "isotope": "2H", "quadrupole_coupling_size_MHz": 0.198, "highest_NQR_line_MHz": 0.152}, "H4": {"Vzz_1e21_V_per_m2": 2.77, "asymmetry": 0.03, "isotope": "2H", "quadrupole_coupling_size_MHz": 0.191, "highest_NQR_line_MHz": 0.145}, "H5": {"Vzz_1e21_V_per_m2": 2.8, "asymmetry": 0.04, "isotope": "2H", "quadrupole_coupling_size_MHz": 0.194, "highest_NQR_line_MHz": 0.147}, "H6": {"Vzz_1e21_V_per_m2": 2.71, "asymmetry": 0.04, "isotope": "2H", "quadrupole_coupling_size_MHz": 0.187, "highest_NQR_line_MHz": 0.142}, "H7": {"Vzz_1e21_V_per_m2": 2.86, "asymmetry": 0.05, "isotope": "2H", "quadrupole_coupling_size_MHz": 0.198, "highest_NQR_line_MHz": 0.151}, "H8": {"Vzz_1e21_V_per_m2": 2.9, "asymmetry": 0.07, "isotope": "2H", "quadrupole_coupling_size_MHz": 0.201, "highest_NQR_line_MHz": 0.154}, "H9": {"Vzz_1e21_V_per_m2": 2.68, "asymmetry": 0.05, "isotope": "2H", "quadrupole_coupling_size_MHz": 0.185, "highest_NQR_line_MHz": 0.141}, "H10": {"Vzz_1e21_V_per_m2": 2.71, "asymmetry": 0.03, "isotope": "2H", "quadrupole_coupling_size_MHz": 0.187, "highest_NQR_line_MHz": 0.142}, "H11": {"Vzz_1e21_V_per_m2": 2.67, "asymmetry": 0.09, "isotope": "2H", "quadrupole_coupling_size_MHz": 0.185, "highest_NQR_line_MHz": 0.143}, "H12": {"Vzz_1e21_V_per_m2": 2.7, "asymmetry": 0.01, "isotope": "2H", "quadrupole_coupling_size_MHz": 0.187, "highest_NQR_line_MHz": 0.141}, "H13": {"Vzz_1e21_V_per_m2": 2.72, "asymmetry": 0.02, "isotope": "2H", "quadrupole_coupling_size_MHz": 0.188, "highest_NQR_line_MHz": 0.142}, "H14": {"Vzz_1e21_V_per_m2": 2.72, "asymmetry": 0.02, "isotope": "2H", "quadrupole_coupling_size_MHz": 0.188, "highest_NQR_line_MHz": 0.142}, "H15": {"Vzz_1e21_V_per_m2": 2.59, "asymmetry": 0.07, "isotope": "2H", "quadrupole_coupling_size_MHz": 0.179, "highest_NQR_line_MHz": 0.137}, "H16": {"Vzz_1e21_V_per_m2": 2.75, "asymmetry": 0.02, "isotope": "2H", "quadrupole_coupling_size_MHz": 0.19, "highest_NQR_line_MHz": 0.144}, "H17": {"Vzz_1e21_V_per_m2": 2.85, "asymmetry": 0.07, "isotope": "2H", "quadrupole_coupling_size_MHz": 0.197, "highest_NQR_line_MHz": 0.151}, "H18": {"Vzz_1e21_V_per_m2": 2.74, "asymmetry": 0.09, "isotope": "2H", "quadrupole_coupling_size_MHz": 0.189, "highest_NQR_line_MHz": 0.146}, "H19": {"Vzz_1e21_V_per_m2": 2.87, "asymmetry": 0.04, "isotope": "2H", "quadrupole_coupling_size_MHz": 0.198, "highest_NQR_line_MHz": 0.15}, "H20": {"Vzz_1e21_V_per_m2": 2.76, "asymmetry": 0.03, "isotope": "2H", "quadrupole_coupling_size_MHz": 0.19, "highest_NQR_line_MHz": 0.144}, "H21": {"Vzz_1e21_V_per_m2": 2.77, "asymmetry": 0.02, "isotope": "2H", "quadrupole_coupling_size_MHz": 0.191, "highest_NQR_line_MHz": 0.145}, "H22": {"Vzz_1e21_V_per_m2": 2.65, "asymmetry": 0.09, "isotope": "2H", "quadrupole_coupling_size_MHz": 0.183, "highest_NQR_line_MHz": 0.142}, "H23": {"Vzz_1e21_V_per_m2": 2.82, "asymmetry": 0.09, "isotope": "2H", "quadrupole_coupling_size_MHz": 0.195, "highest_NQR_line_MHz": 0.15}, "H24": {"Vzz_1e21_V_per_m2": 2.76, "asymmetry": 0.02, "isotope": "2H", "quadrupole_coupling_size_MHz": 0.191, "highest_NQR_line_MHz": 0.144}, "H25": {"Vzz_1e21_V_per_m2": 2.74, "asymmetry": 0.02, "isotope": "2H", "quadrupole_coupling_size_MHz": 0.189, "highest_NQR_line_MHz": 0.142}, "H26": {"Vzz_1e21_V_per_m2": 2.77, "asymmetry": 0.03, "isotope": "2H", "quadrupole_coupling_size_MHz": 0.191, "highest_NQR_line_MHz": 0.145}, "H27": {"Vzz_1e21_V_per_m2": 2.63, "asymmetry": 0.06, "isotope": "2H", "quadrupole_coupling_size_MHz": 0.182, "highest_NQR_line_MHz": 0.139}, "O1": {"Vzz_1e21_V_per_m2": 15.3, "asymmetry": 0.4, "isotope": "17O", "quadrupole_coupling_size_MHz": 9.48, "highest_NQR_line_MHz": 2.76}, "O2": {"Vzz_1e21_V_per_m2": -15.0, "asymmetry": 0.02, "isotope": "17O", "quadrupole_coupling_size_MHz": 9.26, "highest_NQR_line_MHz": 2.78}, "O3": {"Vzz_1e21_V_per_m2": -15.0, "asymmetry": 0.06, "isotope": "17O", "quadrupole_coupling_size_MHz": 9.3, "highest_NQR_line_MHz": 2.79}, "O4": {"Vzz_1e21_V_per_m2": 15.7, "asymmetry": 0.38, "isotope": "17O", "quadrupole_coupling_size_MHz": 9.72, "highest_NQR_line_MHz": 2.84}, "Br": {"Vzz_1e21_V_per_m2": 73.4, "asymmetry": 0.12, "Vzz_axis": "towards a neighbouring C", "isotope": "79Br", "quadrupole_coupling_size_MHz": 548, "highest_NQR_line_MHz": 275}}}, "structure": {"cell": {"a": 6.481, "b": 9.087, "c": 10.257, "alpha": 65.06, "beta": 73.6, "gamma": 69.78}, "sites": [["C", "1a", 0, 0, 0], ["C", "1a", -0.0103, 0.184, 0.9535], ["C", "1a", 0.0156, 0.8072, 0.8102], ["C", "1a", 0.0717, 0.6194, 0.136], ["C", "1a", 0.1068, 0.7141, 0.2164], ["C", "1a", 0.088, 0.9686, 0.2494], ["C", "1a", 0.129, 0.8947, 0.1333], ["C", "1a", 0.1806, 0.2192, 0.9397], ["C", "1a", 0.21, 0.9294, 0.9019], ["C", "1a", 0.2225, 0.7736, 0.8725], ["C", "1a", 0.2482, 0.61, 1.0042], ["C", "1a", 0.2629, 0.348, 0.528], ["C", "1a", 0.299, 0.4525, 0.5817], ["C", "1a", 0.3433, 0.9092, 0.0155], ["C", "1a", 0.3892, 0.0795, 0.9728], ["C", "1a", 0.419, 0.7562, 0.7505], ["C", "1a", 0.4204, 0.3028, 0.4182], ["C", "1a", 0.4935, 0.5072, 0.528], ["C", "1a", 0.5454, 0.6134, 0.5852], ["C", "1a", 0.6106, 0.3618, 0.3585], ["C", "1a", 0.6467, 0.4629, 0.4156], ["C", "1a", 0.7748, 0.3138, 0.9249], ["C", "1a", 0.8218, -0.0168, 0.6133], ["H", "1a", 0.0746, 0.4909, 0.2121], ["H", "1a", 0.1084, 0.0955, 0.2055], ["H", "1a", 0.1142, 0.3026, 0.5709], ["H", "1a", 0.2015, 0.8878, 0.3287], ["H", "1a", 0.2456, 0.5105, 0.9722], ["H", "1a", 0.2583, 0.6424, 0.2656], ["H", "1a", 0.1754, 0.491, 0.6652], ["H", "1a", 0.1871, 0.348, 0.9065], ["H", "1a", 0.2423, 1.0268, 0.796], ["H", "1a", 0.4135, 0.577, 0.0325], ["H", "1a", 0.415, 0.8754, 0.6593], ["H", "1a", 0.4532, 0.0816, 0.0602], ["H", "1a", 0.4938, 0.8055, 0.0369], ["H", "1a", 0.522, 0.0985, 0.8778], ["H", "1a", 0.5779, 0.7097, 0.7896], ["H", "1a", 0.6458, 0.291, 1.0214], ["H", "1a", 0.7293, 0.3272, 0.2712], ["H", "1a", 0.6584, 0.0252, 0.6729], ["H", "1a", 0.7946, 0.5088, 0.374], ["H", "1a", 0.7937, 0.4397, 0.8934], ["H", "1a", 0.7109, 0.3098, 0.8384], ["H", "1a", 0.8292, 0.8715, 0.5952], ["H", "1a", 0.8545, 0.0833, 0.5109], ["H", "1a", 0.8404, -0.0209, 0.0068], ["H", "1a", 0.9064, 0.6735, 0.1039], ["H", "1a", 0.9185, 0.9717, 0.3091], ["H", "1a", 0.9699, 0.7159, 0.3076], ["O", "1a", 0.3938, 0.6389, 0.6985], ["O", "1a", 0.7064, 0.6709, 0.5363], ["O", "1a", 0.8903, 0.7176, 0.8548], ["O", "1a", 0.9938, 0.9492, 0.6928], ["Br", "1a", 0.3747, 0.1547, 0.3491]], "relaxed_in": "r²SCAN+rVV10", "starting_structure": "a measured one from the Crystallography Open Database"}, "ground_state": {"method": "r²SCAN+rVV10", "program": "dft", "energy_above_hull_meV_per_atom": 181, "magnetic_order": "none"}, "notes_on_the_results": {"notes": ["By Löwdin's projections, Br's p orbital along the axis of Vzz holds 1.20 electrons, and the two across it 1.94 each on average. These counts move charge from anions to cations, so they compare only between sites with like neighbours, and to about 0.03 electron. In our tests such counts followed large changes of a gradient, but not always those of about 10%.", "Where the asymmetry is near 1, Vzz's sign and axis say little.", "The remaining notes are on the crystal's structure and ground state.", "Its volume ends 7% smaller than in the measured structure from which it began. The calculation leaves out thermal and zero-point expansion."]}, "run_times": {"this_property": ["r²SCAN+rVV10 single point with electric field gradients (55 atoms, 80 k-points): 37 s on 16 vCPUs (AMD EPYC).", "r²SCAN+rVV10 single point (55 atoms, 80 k-points): 53 s on 16 vCPUs (AMD EPYC).", "Together these used 24 vCPU-minutes."]}}